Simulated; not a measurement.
{"formula": "Zr2TiIn", "space_group": "P4/mmm", "property": "magnetic moments under pressure", "method": {"name": "r²SCAN, from cells of slightly less and more volume with the shape and atoms relaxed, at 0 K", "program": "dft", "known_error": "In our tests of r²SCAN on three strongly magnetic metals, the net moment's fall with pressure was within 12% of the measured one in two of them, but three times too small in YFe₂, and in 29 crystals whose d ln m/d ln V was 1 or more, another meta-GGA found no magnetic order in half, and typically differed by a factor of two in the rest."}, "notes": ["The remaining notes are on the crystal's structure and ground state.", "r²SCAN can give a metal moments that are too large, or that the real one lacks, and can choose the wrong order."], "caution": "The crystal's structure or ground state is in some doubt; see the notes after the results.", "structure": {"cell": {"a": 4.46, "c": 4.263}, "sites": [["Zr", "2e", 0, 0.5, 0.5], ["Ti", "1a", 0, 0, 0], ["In", "1c", 0.5, 0.5, 0]], "relaxed_in": "r²SCAN", "starting_structure": "a calculated one from the Alexandria database"}, "values": {"log_moment_slope_with_log_volume": 2.12, "hydrostatic_bulk_modulus_GPa": 93.9}, "ground_state": {"method": "r²SCAN", "program": "dft", "energy_above_hull_meV_per_atom": 14, "magnetic_order": "antiferromagnetic"}, "notes_on_the_results": {"notes": ["With 2% less and more volume (steps of 0.02 in ln V), and the shape and atoms relaxed, in the same magnetic order, the pressure changes by +1.95 and −1.81 GPa, which is a bulk modulus of 93.9 GPa. Each 1% of volume changes a by 0.42% and c by 0.16%.", "The integral of the spin density's size, which is 0.57 μB per atom, changes by −4.40% when squeezed and by +4.06% when stretched, so d ln m/d ln V is 2.12.", "The remaining notes are on the crystal's structure and ground state.", "In its magnetic order, a distortion strains the crystal by up to 0.6%, which is averaged out in the structure that is given."]}, "run_times": {"this_property": ["r²SCAN relaxation in a fixed cell, 8 runs (8 atoms, 512 k-points, spin-polarised, 1 step): 17 to 25 s each on 16 vCPUs (AMD EPYC), summing to 2.7 min."]}}